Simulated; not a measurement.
{"formula": "NaInTe2", "space_group": "I4/mcm", "property": "an insulator's gap by self-consistent GW, with excitons in the screening", "method": {"name": "QSGW with the vertex, starting from the crystal as relaxed in r²SCAN+rVV10", "program": "VASP 6.6.1; our DFT code", "as_run": ["QSGW with the vertex, by VASP on top of our DFT code's G₀W₀, on the structure that r²SCAN+rVV10 relaxed in our DFT code, without spin–orbit coupling or phonons. Starting from HSE06, the levels and orbitals are iterated in both G and the screening, first plainly and then with the attraction between electrons and holes in the screening."], "by_quantity": ["band gap, least direct gap: QSGW with the vertex"], "in_general": "Quasiparticle self-consistent GW, with a vertex that adds the attraction between electrons and holes to its screening, and so removes most of plain QSGW's excess. A like method missed measured gaps by 0.3 eV on average over 101 crystals (Großmann and colleagues, 2025). Spin–orbit coupling and phonons, which both narrow gaps, are left out. Our DFT code calculates the first step and VASP the further cycles. Our own scripts extrapolate the first step in plane waves and k-points, add the cycles' change, corrected for their coarse mesh, and interpolate onto denser bands."}, "notes": ["QSGW with the vertex, by VASP on top of our DFT code's G₀W₀, on the structure that r²SCAN+rVV10 relaxed in our DFT code, without spin–orbit coupling or phonons. Starting from HSE06, the levels and orbitals are iterated in both G and the screening, first plainly and then with the attraction between electrons and holes in the screening.", "The attraction between electrons and holes makes the electrons screen more strongly, and that is what narrows the gap."], "caution": "Some of these results are doubtful; see the notes after them.", "values": {"band_gap_by_QSGW_with_the_vertex_in_eV": 1.73, "least_direct_gap_by_QSGW_with_the_vertex_in_eV": 1.95}, "structure": {"cell": {"a": 8.279, "c": 7.198}, "sites": [["Na", "4a", 0, 0, 0.25], ["In", "4b", 0, 0.5, 0.25], ["Te", "8h", 0.1855, 0.6855, 0]], "relaxed_in": "r²SCAN+rVV10", "starting_structure": "a measured one from the Crystallography Open Database"}, "notes_on_the_results": {"notes": ["Band gap by QSGW with the vertex: 1.73 eV, indirect, from a point near k = (0.19, 0.19, 0) to the zone-boundary point k = (1, 0, 0). The least direct gap is 1.95 eV, at the zone-boundary point k = (1, 0, 0). Here k is in the reciprocal axes of the conventional cell.", "Between the two edge states HSE06 gives a gap of 1.35 eV, one step of GW from it gives 1.79, QSGW gives 1.97 and QSGW with the vertex gives 1.73.", "Spin–orbit coupling narrows r²SCAN's gap by 0.07 eV, which isn't included."], "on_the_method": {"caveats": ["The vertex's step is from 4 k-points, with 32 filled bands and 78 empty ones. The numerical error is about ±0.17 eV, its largest part from the cycles' basis."], "uncertainty_of_the_calculation": {"band gap": "0.17 eV"}}}, "run_times": {"this_calculation": ["Our DFT code, G₀W₀@HSE06 quasiparticle energies with their ground state, 2 runs (8 atoms, 614 bands, 100 eV screening cutoff): 52 s (32 k-points) and 82 s (4×4×4 k-mesh) on 16 vCPUs (Intel Xeon).", "Our DFT code, G₀W₀@r²SCAN quasiparticle energies with their ground state, 3 runs (8 atoms, 4 k-points): from 11 s (614 bands, 100 eV screening cutoff) to 34 s (1,249 bands, 165 eV screening cutoff) on 4 vCPUs (AMD EPYC), summing to 64 s.", "Our DFT code, G₀W₀@r²SCAN quasiparticle energies with their ground state (8 atoms, 4 k-points, 2,410 bands, 260 eV screening cutoff): 28 s on 16 vCPUs (AMD EPYC).", "Our DFT code, r²SCAN single point, 2 runs (8 atoms): 9 s (45 k-points) and 10 s (192 k-points) on 4 vCPUs.", "Our DFT code, r²SCAN single point with band energies, 3 runs (8 atoms, 5×5×5 k-mesh): from 6 s (bands at 1 k-point) to 16 s (bands at 59 k-points) on 4 vCPUs, summing to 30 s.", "Our DFT code, r²SCAN+SOC single point with band energies (8 atoms, 4×4×4 k-mesh, with a search for the band edges over many further k-points): 6 s on 16 vCPUs (AMD EPYC)."]}}